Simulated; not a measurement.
{"material": "Cmcm FeAl₆(111) on P-31c Ti₆O(10-10)", "family": "joints between two conductors", "design": {"substrate": "Ti6O", "film": "FeAl6", "fit": 1}, "method": "One abrupt interface between two stoichiometric slabs in vacuum, at 0 K, with the film strained to the substrate. Indices are on the axes of each space group's standard setting. Each crystal was relaxed beforehand in r²SCAN+rVV10 in VASP. The learned potential PET-MAD ranked its faces and endings, and with D3 chose the arrangement, and but for magnetic metals and some other magnets set the film's thinning and inner displacements and each slab's far face, which DFT holds as they are. r²SCAN+rVV10 in our DFT code (PAW, 480 eV, dipole correction) relaxed up to 6 Å on each side of the interface, and the same atoms of each slab alone, for up to three pairs of endings. The values are those of the pair with the highest work of separation less the cost of its two cuts, which is the potential's less what the bare slabs gain in DFT.", "check_against_measurements": {"summary": "The works were compared with published values for 30 pairs. The 6 pairs of solid elements, whose values rest on estimated surface energies, were 0.27 J/m² off (root mean square), but the 24 of a metal on a carbide, nitride or boride, mostly measured as liquid drops and then raised by 28% (the median by which the solid metals' calculated surface energies exceed their liquids' measured surface tensions), were 1.3 J/m² too high on average, and their differences hardly beat predicting none (1.15 against 1.26 J/m²). The work functions of 41 faces, nearly all of elements, were 0.31 eV off, and 0.11 eV too low on average. Works between other compounds, and the distance, are unchecked. About a fifth of the library was added after this comparison: most of its magnets, ordered alloys and semimetals, every crystal of over 24 atoms, and those with Pr, Nd or a noble gas.", "properties": {"work of separation": {"bar": "missed, with an error in a change of 1.18 J/m², against a bar of 0.45 and 1.44 for predicting no change", "least_change_taken_as_resolved": "1.45 J/m²"}, "contact potential": {"bar": "missed, with an error in a change of 0.41 eV, against a bar of 0.30 and 0.82 for predicting no change", "least_change_taken_as_resolved": "0.45 eV"}}}, "warnings": ["Nothing tests how far the two crystals would react in time, or whether this interface could be grown. Other faces, endings or oxygen contents can give very different values."], "substrate": {"formula": "Ti6O", "space_group": "P-31c", "lattice_lengths_A": [5.097, 5.097, 9.437], "face": "(10-10)", "cells_in_the_ending": 1, "outer_planes_before_relaxing": "Ti₄, Ti₄O at 1.5 Å, Ti₄O at 3.0 Å", "on_the_relaxed_bare_face": "each element's outermost atom lies at a depth of 0.0 Å for Ti and 1.3 Å for O", "bare_work_function_eV": 3.25}, "film": {"formula": "FeAl6", "space_group": "Cmcm", "lattice_lengths_A": [7.368, 6.39, 8.665], "face": "(111)", "cells_in_the_ending": 1, "outer_planes_before_relaxing": "Al₂, FeAl₂ at 0.5 Å, Al at 0.8 Å, Al at 1.3 Å", "on_the_relaxed_bare_face": "each element's outermost atom lies at a depth of 0.0 Å for Al and 0.7 Å for Fe", "note": "The lattice lengths are the unstrained crystal's, and the bare levels the strained film's.", "bare_work_function_eV": 4.36}, "fit": "2 cells of FeAl₆(111) on 2 of Ti₆O(10-10), with [1-10] along [0001], in 96.2 Å² and 168 atoms; the film is strained by +4.3% and −4.7% in the plane and +0.9% along its normal", "values": {"work_of_separation_J_per_m2": 3.68, "shortest_distance_across_A": 2.38, "contact_potential_eV": 1.11}, "standard_errors": {}, "definitions": {"work_of_separation_J_per_m2": "The energy to part the interface into two relaxed slabs, with the film still strained.", "shortest_distance_across_A": "The shortest distance between an atom of the substrate and one of the film.", "contact_potential_eV": "The film's work function less the substrate's, on the bare faces that join."}, "search": ["the learned potential PET-MAD, with D3's dispersion, relaxed 64 placings of 3 pairs of endings, and has a work of separation of 4.01 J/m² for this one", "Ti₆O ends, before relaxing and in one cell of its face, in Ti₄, Ti₄O at 1.5 Å, Ti₄O at 3.0 Å", "FeAl₆ ends, before relaxing and in one cell of its face, in Al₂, FeAl₂ at 0.5 Å, Al at 0.8 Å, Al at 1.3 Å"], "other_endings": ["in the same DFT with Ti₆O ending in Ti₂, Ti₄O at 1.5 Å, Ti₄O at 3.0 Å (the cut goes through a plane of Ti₄, and leaves it partly filled, with Ti₂), which ranks 0.34 J/m² behind: contact potential +1.06 eV and work of separation 3.52 J/m², with a bare work function of 3.30 eV for Ti₆O and Fe–Ti nearest across (its joined cell's furthest atom, of Al, moved 2.17 Å; less sure, for a rearranged joined cell)", "in the same DFT with Ti₆O ending in Ti₄O, Ti₄O at 1.5 Å, Ti₄ at 2.9 Å, which ranks 0.34 J/m² behind: contact potential +1.12 eV and work of separation 3.34 J/m², with a bare work function of 3.24 eV for Ti₆O and Al–O nearest across (its joined cell's furthest atom, of Al, moved 0.73 Å)"], "bonding": "shortest distance across 2.38 Å (Fe–Ti, the film's atom first); contacts within 1.17 times their covalent radii and 0.7 Å of both atoms' shortest: Fe–Ti 2.1 per nm² at 2.38–2.39 Å, Al–Ti 45.7 per nm² at 2.56–3.19 Å", "structure": {"cell_A": [[0.0, 9.437, 0.0], [-10.194, 0.0, 0.0], [0.0, 0.0, 38.4]], "symbols": "Ti Ti O Ti Ti Ti Ti O Ti Ti Ti Ti Ti Ti Ti Ti O Ti Ti Ti Ti O Ti Ti Ti Ti Ti Ti Ti Ti O Ti Ti Ti Ti O Ti Ti Ti Ti Ti Ti Ti Ti O Ti Ti Ti Ti O Ti Ti Ti Ti Ti Ti Ti Ti O Ti Ti Ti Ti O Ti Ti Ti Ti Ti Ti Ti Ti O Ti Ti Ti Ti O Ti Ti Ti Ti Ti Ti Al Al Al Al Fe Al Al Al Al Fe Al Al Al Al Al Al Al Al Fe Al Al Al Al Fe Al Al Al Al Al Al Al Al Fe Al Al Al Al Fe Al Al Al Al Al Al Al Al Fe Al Al Al Al Fe Al Al Al Al Al Al Al Al Fe Al Al Al Al Fe Al Al Al Al Al Al Al Al Fe Al Al Al Al Fe Al Al Al Al", "substrate_atoms": 84, "positions_from_the_learned_potential_A": [[-3.59, 5.86, 6.92], [-1.49, 8.3, 6.9], [-10.18, 7.08, 6.85], [-1.48, 3.47, 6.93], [-3.61, 1.25, 6.92], [-0.96, 5.84, 8.2], [-4.12, 8.32, 8.2], [-2.55, 2.36, 8.25], [-4.25, 3.61, 8.37], [-0.85, 1.1, 8.37], [-1.72, 3.58, 9.74], [-3.37, 1.13, 9.74], [-3.47, 5.88, 9.8], [-1.63, 8.27, 9.8], [-0.88, 5.83, 11.24], [-4.22, 8.32, 11.23], [-2.55, 7.08, 11.24], [-4.24, 3.58, 11.27], [-0.85, 1.14, 11.26], [-3.38, 5.84, 12.7], [-1.71, 8.31, 12.7], [-5.1, 2.36, 12.71], [-1.68, 3.6, 12.71], [-3.42, 1.12, 12.71], [-4.23, 3.57, 14.16], [-0.85, 1.12, 14.16], [-0.82, 5.83, 14.18], [-4.26, 8.32, 14.19], [-3.42, 5.85, 15.6], [-1.67, 8.24, 15.67], [-10.17, 7.05, 15.66], [-1.67, 3.53, 15.74], [-3.37, 1.13, 15.63], [-0.84, 5.76, 17.07], [-4.18, 8.26, 17.11], [-2.51, 2.26, 17.15], [-4.13, 3.58, 17.11], [-0.87, 0.97, 17.07], [-1.5, 3.03, 18.8], [-3.55, 1.09, 18.46], [-3.42, 5.8, 18.42], [-1.57, 7.8, 18.72], [-8.68, 5.86, 6.92], [-6.59, 8.3, 6.9], [-5.09, 7.08, 6.85], [-6.58, 3.47, 6.93], [-8.71, 1.25, 6.92], [-6.06, 5.84, 8.2], [-9.22, 8.32, 8.2], [-7.64, 2.36, 8.25], [-9.34, 3.61, 8.37], [-5.95, 1.1, 8.37], [-6.82, 3.58, 9.74], [-8.47, 1.13, 9.74], [-8.57, 5.88, 9.8], [-6.73, 8.27, 9.8], [-5.98, 5.83, 11.24], [-9.31, 8.32, 11.23], [-7.65, 7.08, 11.24], [-9.34, 3.58, 11.27], [-5.95, 1.14, 11.26], [-8.48, 5.84, 12.7], [-6.81, 8.31, 12.7], [-10.19, 2.36, 12.71], [-6.78, 3.6, 12.71], [-8.51, 1.12, 12.71], [-9.34, 3.58, 14.18], [-5.96, 1.15, 14.15], [-5.93, 5.87, 14.19], [-9.34, 8.32, 14.23], [-8.5, 5.86, 15.63], [-6.75, 8.33, 15.68], [-5.08, 7.11, 15.64], [-6.76, 3.63, 15.69], [-8.48, 1.18, 15.71], [-5.94, 5.97, 17.11], [-9.25, 8.28, 17.12], [-7.59, 2.45, 17.2], [-9.26, 3.65, 17.16], [-5.94, 1.23, 17.05], [-6.57, 3.75, 18.58], [-8.61, 1.3, 18.59], [-8.44, 6.0, 18.58], [-6.56, 8.58, 18.64], [-9.92, 1.96, 31.48], [-2.28, 8.12, 31.55], [-5.22, 9.33, 31.18], [-6.75, 2.3, 31.29], [-0.14, 8.99, 30.85], [-8.02, 9.35, 31.44], [-2.03, 0.97, 30.32], [-4.32, 2.25, 30.22], [-8.62, 7.95, 29.24], [-6.13, 8.17, 29.13], [-9.93, 0.87, 29.0], [-1.38, 8.03, 28.92], [-3.95, 9.32, 28.69], [-6.65, 1.09, 28.77], [-1.96, 1.23, 27.31], [-4.59, 7.21, 27.39], [-7.17, 8.67, 26.96], [-8.81, 1.7, 26.91], [-2.39, 8.28, 26.69], [-10.06, 8.81, 26.69], [-4.29, 0.21, 26.04], [-6.53, 1.59, 25.65], [-0.75, 2.47, 24.99], [-8.45, 7.7, 25.02], [-2.01, 0.16, 24.77], [-3.7, 7.3, 24.7], [-6.33, 8.68, 24.26], [-8.9, 0.63, 24.42], [-4.34, 0.51, 23.05], [-6.82, 1.75, 22.99], [-9.34, 8.11, 22.76], [-0.85, 1.06, 22.67], [-4.71, 7.57, 22.46], [-2.3, 8.31, 22.39], [-6.61, 8.67, 21.43], [-8.75, 1.16, 21.32], [-3.02, 1.59, 21.01], [-0.59, 2.64, 20.98], [-4.12, 8.51, 20.14], [-5.84, 1.57, 20.21], [-8.93, 8.33, 19.93], [-0.87, 0.51, 19.93], [-9.92, 6.68, 31.48], [-2.28, 3.4, 31.55], [-5.22, 4.61, 31.18], [-6.75, 7.02, 31.29], [-0.14, 4.27, 30.85], [-8.02, 4.63, 31.44], [-2.03, 5.68, 30.32], [-4.32, 6.97, 30.22], [-8.62, 3.23, 29.24], [-6.13, 3.45, 29.13], [-9.93, 5.59, 29.0], [-1.38, 3.31, 28.92], [-3.95, 4.6, 28.69], [-6.65, 5.81, 28.77], [-1.96, 5.95, 27.31], [-4.59, 2.49, 27.39], [-7.17, 3.95, 26.96], [-8.81, 6.42, 26.91], [-2.39, 3.56, 26.69], [-10.06, 4.09, 26.69], [-4.29, 4.93, 26.04], [-6.53, 6.31, 25.65], [-0.75, 7.19, 24.98], [-8.44, 2.98, 25.01], [-2.01, 4.88, 24.77], [-3.7, 2.58, 24.7], [-6.33, 3.96, 24.26], [-8.91, 5.35, 24.42], [-4.34, 5.23, 23.05], [-6.81, 6.45, 22.99], [-9.31, 3.38, 22.77], [-0.84, 5.75, 22.65], [-4.71, 2.86, 22.47], [-2.3, 3.59, 22.38], [-6.58, 4.01, 21.42], [-8.75, 5.92, 21.31], [-3.0, 6.29, 21.02], [-0.62, 7.37, 20.98], [-4.13, 3.8, 20.13], [-5.82, 6.26, 20.04], [-8.9, 3.63, 19.99], [-0.8, 5.29, 19.83]], "relaxed_positions_A": [[-3.59, 5.86, 6.92], [-1.49, 8.3, 6.9], [-10.18, 7.08, 6.85], [-1.48, 3.47, 6.93], [-3.61, 1.25, 6.92], [-0.96, 5.84, 8.2], [-4.12, 8.32, 8.2], [-2.55, 2.36, 8.25], [-4.25, 3.61, 8.37], [-0.85, 1.1, 8.37], [-1.72, 3.58, 9.74], [-3.37, 1.13, 9.74], [-3.47, 5.88, 9.8], [-1.63, 8.27, 9.8], [-0.88, 5.83, 11.24], [-4.22, 8.32, 11.23], [-2.55, 7.08, 11.24], [-4.24, 3.58, 11.27], [-0.85, 1.14, 11.26], [-3.38, 5.84, 12.7], [-1.71, 8.31, 12.7], [-5.1, 2.36, 12.71], [-1.68, 3.6, 12.71], [-3.42, 1.12, 12.71], [-4.23, 3.59, 14.15], [-0.85, 1.1, 14.15], [-0.83, 5.82, 14.19], [-4.24, 8.33, 14.2], [-3.44, 5.84, 15.61], [-1.67, 8.25, 15.68], [-10.18, 7.04, 15.64], [-1.67, 3.56, 15.73], [-3.37, 1.11, 15.62], [-0.82, 5.75, 17.07], [-4.18, 8.26, 17.09], [-2.5, 2.26, 17.1], [-4.12, 3.58, 17.16], [-0.86, 0.96, 17.07], [-1.49, 3.01, 18.76], [-3.5, 1.09, 18.44], [-3.42, 5.81, 18.41], [-1.49, 7.75, 18.72], [-8.68, 5.86, 6.92], [-6.59, 8.3, 6.9], [-5.09, 7.08, 6.85], [-6.58, 3.47, 6.93], [-8.71, 1.25, 6.92], [-6.06, 5.84, 8.2], [-9.22, 8.32, 8.2], [-7.64, 2.36, 8.25], [-9.34, 3.61, 8.37], [-5.95, 1.1, 8.37], [-6.82, 3.58, 9.74], [-8.47, 1.13, 9.74], [-8.57, 5.88, 9.8], [-6.73, 8.27, 9.8], [-5.98, 5.83, 11.24], [-9.31, 8.32, 11.23], [-7.65, 7.08, 11.24], [-9.34, 3.58, 11.27], [-5.95, 1.14, 11.26], [-8.48, 5.84, 12.7], [-6.81, 8.31, 12.7], [-10.19, 2.36, 12.71], [-6.78, 3.6, 12.71], [-8.51, 1.12, 12.71], [-9.34, 3.58, 14.17], [-5.96, 1.13, 14.14], [-5.94, 5.86, 14.19], [-9.32, 8.32, 14.23], [-8.49, 5.83, 15.61], [-6.75, 8.34, 15.67], [-5.09, 7.11, 15.62], [-6.74, 3.64, 15.69], [-8.46, 1.17, 15.71], [-5.94, 5.95, 17.09], [-9.27, 8.25, 17.11], [-7.57, 2.43, 17.18], [-9.25, 3.63, 17.18], [-5.93, 1.21, 17.08], [-6.61, 3.77, 18.58], [-8.56, 1.26, 18.57], [-8.51, 5.96, 18.57], [-6.55, 8.6, 18.65], [-9.92, 1.97, 31.49], [-2.29, 8.13, 31.56], [-5.22, 9.34, 31.2], [-6.75, 2.3, 31.3], [-0.14, 8.99, 30.86], [-8.02, 9.35, 31.45], [-2.03, 0.97, 30.33], [-4.32, 2.25, 30.23], [-8.62, 7.95, 29.26], [-6.13, 8.18, 29.15], [-9.93, 0.88, 29.01], [-1.38, 8.04, 28.93], [-3.95, 9.33, 28.7], [-6.65, 1.1, 28.78], [-1.96, 1.24, 27.33], [-4.59, 7.22, 27.4], [-7.17, 8.67, 26.97], [-8.81, 1.7, 26.92], [-2.39, 8.29, 26.7], [-10.06, 8.81, 26.71], [-4.29, 0.22, 26.05], [-6.53, 1.6, 25.66], [-0.75, 2.47, 25.0], [-8.46, 7.7, 25.02], [-2.03, 0.17, 24.78], [-3.69, 7.32, 24.71], [-6.33, 8.68, 24.27], [-8.88, 0.62, 24.42], [-4.36, 0.53, 23.04], [-6.84, 1.76, 22.97], [-9.36, 8.11, 22.74], [-0.86, 1.07, 22.69], [-4.71, 7.59, 22.47], [-2.3, 8.32, 22.4], [-6.62, 8.7, 21.44], [-8.77, 1.16, 21.32], [-3.04, 1.61, 21.01], [-0.65, 2.62, 20.95], [-4.1, 8.55, 20.15], [-5.81, 1.55, 20.17], [-8.92, 8.29, 19.93], [-0.88, 0.48, 19.94], [-9.92, 6.68, 31.49], [-2.29, 3.41, 31.56], [-5.22, 4.62, 31.2], [-6.75, 7.02, 31.3], [-0.14, 4.27, 30.86], [-8.02, 4.64, 31.45], [-2.03, 5.69, 30.33], [-4.32, 6.97, 30.23], [-8.62, 3.24, 29.26], [-6.13, 3.46, 29.15], [-9.93, 5.59, 29.01], [-1.38, 3.32, 28.93], [-3.95, 4.61, 28.7], [-6.65, 5.82, 28.78], [-1.96, 5.96, 27.33], [-4.59, 2.5, 27.4], [-7.17, 3.95, 26.97], [-8.81, 6.42, 26.92], [-2.39, 3.57, 26.7], [-10.06, 4.09, 26.71], [-4.29, 4.94, 26.05], [-6.53, 6.32, 25.66], [-0.75, 7.18, 24.99], [-8.46, 2.98, 25.02], [-2.02, 4.89, 24.78], [-3.69, 2.61, 24.7], [-6.33, 3.96, 24.27], [-8.88, 5.34, 24.42], [-4.36, 5.25, 23.04], [-6.83, 6.48, 22.97], [-9.35, 3.38, 22.75], [-0.86, 5.79, 22.68], [-4.71, 2.88, 22.46], [-2.3, 3.6, 22.39], [-6.61, 4.01, 21.42], [-8.77, 5.91, 21.32], [-3.05, 6.31, 21.02], [-0.67, 7.35, 20.93], [-4.12, 3.84, 20.13], [-5.83, 6.27, 20.06], [-8.92, 3.58, 19.99], [-0.86, 5.22, 19.9]], "largest_force_eV_per_A": 0.069}, "run_times": ["structure search with the learned potential PET-MAD and D3 (168 atoms): 521 s on 16 vCPUs (AMD EPYC).", "r²SCAN+rVV10 relaxation of a slab in our DFT code, 7 runs (84 to 168 atoms): 65 to 440 s each on 16 vCPUs (AMD EPYC, Intel Xeon).", "r²SCAN+rVV10 single point of a slab in our DFT code, 7 runs (84 to 168 atoms): 40 to 432 s each on 16 vCPUs (AMD EPYC)."]}